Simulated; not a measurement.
{"formula": "BaCaNb4O12", "space_group": "P4/mmm", "property": "relaxed structure and formation energy", "method": {"name": "r²SCAN", "program": "dft", "known_error": "On oxides and halides in our tests, it missed measured formation enthalpies by 0.07 eV per atom and volumes by 1% on average. Its competing phases and elements may have used any of our builds. Put on one zero, their energies agreed within 0.13 meV per atom in nine of ten, but about one magnetic run in fifty ended in another state."}, "notes": ["A learned potential took the relaxation's first steps, and DFT finished it. No distortion of lower symmetry was looked for, except any that an order of spins or orbitals brings, so the crystal may be unstable against one.", "The hull is built from a list of measured and predicted phases of these elements, in the same method. Most of those were relaxed by a learned potential and then loosely by DFT, which in a few left the potential's cell as it was.", "In our tests the cohesive energies of 22 transition metals missed by 0.4 eV per atom on average, and a compound carries its elements' errors in proportion.", "A label such as O1 counts that element's sites, in the structure's order.", "The formation energy is relative to bcc Ba, fcc Ca, bcc Nb and O₂ molecules.", "Our list of phases has no other structure of this formula, so none was compared.", "The relaxed crystal is itself among the listed phases, one from the Materials Project.", "The gap in r²SCAN is typically 20 to 30% too narrow, by our tests."], "caution": "Some of these results are doubtful; see the notes after them.", "values": {"formation_energy_eV_per_atom": -3.011, "energy_above_hull_meV_per_atom": 113, "cohesive_energy_eV_per_atom": 6.56, "band_gap_eV": 1.9, "density_g_per_cm3": 4.94, "volume_Å3_per_atom": 13.84, "magnetic_order": "none", "dimensions_of_bonding": 3, "is_polar": false, "nearest_neighbours_Å": {"Nb–O": 1.95, "Ca–O": 2.74, "Ba–O": 2.8}, "neighbours": {"Ba": "12 O (4 at 2.80 and 8 at 2.86 Å) [BaO₁₂ cuboctahedron]", "Ca": "12 O (8 at 2.74 and 4 at 2.80 Å) [CaO₁₂ cuboctahedron]", "Nb": "6 O (1 at 1.95, 4 at 1.98 and 1 at 2.01 Å) [NbO₆ octahedron]", "O1": "2 Nb at 1.95 Å (180° apart) and 2 Ca at 2.80 Å", "O2": "2 Nb at 2.01 Å (180° apart) and 2 Ba at 2.80 Å", "O3": "2 Nb at 1.98 Å (178° apart), 1 Ca at 2.74 Å and 1 Ba at 2.86 Å"}, "shortest_distances_of_other_pairs_Å": {"Ca–Nb": 3.42, "Ba–Nb": 3.45, "Nb–Nb": 3.91}, "lowest_mixture_of_other_formulas": [{"formula": "BaNb2O6", "space_group": "P2_1/c", "share_of_atoms": 0.5, "formation_energy_eV_per_atom": -3.121, "structure_is_from": "the Materials Project"}, {"formula": "CaNb2O6", "space_group": "Pbcn", "share_of_atoms": 0.5, "formation_energy_eV_per_atom": -3.127, "structure_is_from": "the Materials Project"}], "energy_above_that_mixture_meV_per_atom": 113}, "structure": {"cell": {"a": 5.607, "c": 7.923}, "sites": [["Ba", "1a", 0, 0, 0], ["Ca", "1d", 0.5, 0.5, 0.5], ["Nb", "4i", 0, 0.5, 0.2533], ["O", "2e", 0, 0.5, 0.5], ["O", "2f", 0, 0.5, 0], ["O", "8r", 0.253, 0.253, 0.2574]], "relaxed_in": "r²SCAN", "before_relaxation": {"source": "a calculated one from the Materials Project", "space_group": "Cmmm", "cell": {"a": 8.048, "b": 8.056, "c": 8.045}, "sites": [["Ba", "2a", 0, 0, 0], ["Ca", "2c", 0.5, 0, 0.5], ["Nb", "8m", 0.25, 0.25, 0.2531], ["O", "4e", 0.25, 0.25, 0], ["O", "4f", 0.25, 0.25, 0.5], ["O", "8n", 0, 0.2452, 0.2551], ["O", "8o", 0.2611, 0, 0.2565]]}}, "notes_on_the_results": {"notes": ["The crystal's relaxation began in space group Cmmm with 18 atoms in the primitive cell, and ended within 0.03 Å of the higher symmetry of space group P4/mmm.", "Through its 12 O, Ba shares faces with 8 Nb, and corners with 4 Ba and 8 Ca. Through its 12 O, Ca shares faces with 8 Nb, and corners with 8 Ba and 4 Ca. Through its 6 O, Nb shares faces with 2 Ba and 2 Ca, and corners with 6 Nb (Nb–O–Nb 178 to 180°).", "No moments survive from a start with parallel spins.", "Whether the band gap is direct is left open, since the calculated cell is nearly 4 copies of a smaller one, whose bands it folds together."]}, "run_times": {"relaxation_and_ground_state": ["The learned potential PET-MAD, first guess at the structure, which DFT may not use (18 atoms): 14 s on 4 vCPUs (Intel Xeon).", "r²SCAN single point (18 atoms, 32 k-points, spin-polarised): 17 s on 4 vCPUs (AMD EPYC).", "r²SCAN relaxation (18 atoms, 32 k-points, 8 steps): 29 s on 4 vCPUs (AMD EPYC).", "r²SCAN relaxation (18 atoms, 150 k-points, 2 steps): 10 s on 16 vCPUs (AMD EPYC).", "r²SCAN single point with band energies (18 atoms, 32 k-points, bands at 72 k-points): 12 s on 16 vCPUs (AMD EPYC).", "r²SCAN single point with band energies (18 atoms, 32 k-points, bands at 12 k-points): 12 s on 4 vCPUs (AMD EPYC).", "Together these used 11 vCPU-minutes."]}}